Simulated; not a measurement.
{"material": "Cu(111) on In₂O₃(0001) (corundum structure)", "family": "metal films on oxides and halides", "design": {"metal": "Cu(111)", "substrate": "rh-In2O3(0001)"}, "interface": "Cu(111) on In₂O₃(0001) (corundum structure)", "metal_structure": "fcc", "model": "A clean film on a clean face, at 0 K. It is strained to a common cell with at least six of its atoms to a layer, and never to a smaller one or a multiple of that, even where the two lattices match, so it usually meets the face at many different sites. The work of adhesion is the work to part them, or twice the metal's surface energy if that is less. The contact angle follows from it by the Young–Dupré equation.", "method": "r²SCAN+rVV10 with PAW at 450 eV, in the DFT code. The learned potential PET-MAD searched for the face's reconstruction and the film's placing, and DFT relaxed the lowest that it found, with the ceramic's lower half held and the film's outer layers rigid. There is no dipole correction. Each material's crystal and surface energy, and an insulator's band edges, were calculated once beforehand, and aren't among this design's timed runs.", "check_against_measurements": {"summary": "The work of adhesion was compared with published wetting, mostly read at second hand (Harding 1970, Ogino 1973, Li 1992, Gladkikh 2015, and others). Nearly all is of liquid drops, whose works were divided by 0.78, the median ratio of the liquids' measured tensions to the calculated surface energies. On 46 pairs, changes were 0.73 J/m² off, against 0.84 for predicting none, but changes of substrate alone were no better than predicting none, and Fe, Co and Ni on silica came out about 1 J/m² too low. So the least change is supported only for a change of metal. A single contact angle, fitted to all pairs, does better, at 0.60. Pairs that reacted in the laboratory were left out, though some are allowed here, such as Ti on MgO. The angle was not scored, and the height and the barrier are unchecked. Three pairs that were found later, on Y₂O₃ and BaTiO₃, were missed by 0.4 to 0.6 J/m², and leave those figures nearly as they are. Only 16 of the listed crystals were compared, so the rest are unchecked, as are films of Sb, Bi and compounds.", "properties": {"work of adhesion": {"bar": "missed, with an error in a change of 0.73 J/m² where at most 0.45 was allowed, and 73% of signs right where 80% were needed", "least_change_taken_as_resolved": "0.8 J/m²"}}, "failed": {"a work of adhesion's change between two substrates": "an error in a change of 0.68 J/m², against a bar of 0.45 and 0.60 for predicting no change"}}, "warnings": ["A barrier below about 1 eV may be no barrier at all, since r²SCAN's Fermi level stops near its own conduction edge, which lies up to 0.8 eV below HSE06's."], "caution": "Some of these results are doubtful; see the notes after them.", "work_of_adhesion_J_per_m2": 1.33, "work_to_part_J_per_m2": 1.33, "work_to_part_before_sides_relax_J_per_m2": 1.7, "work_to_part_by_PET_MAD_J_per_m2": 1.04, "contact_angle_degrees": 106, "metal_surface_energy_J_per_m2": 1.85, "ceramic_surface_energy_mean_of_both_faces_J_per_m2": 1.58, "first_layer_above_highest_ceramic_atom_angstrom": 2.0, "first_layer_to_nearest_ceramic_atom": {"Cu–In": {"least_angstrom": 2.44, "mean_angstrom": 2.88}, "Cu–O": {"least_angstrom": 2.22, "mean_angstrom": 2.59}}, "area_angstrom2": 78.5, "film_principal_strains": [0.0488, 0.0488], "angle_as_laid_between_film_shortest_in_plane_bond_and_face_shortest_repeat_degrees": 16.1, "k_mesh": [3, 3, 1], "electron_barrier_with_HSE06_edges_eV": -0.29, "ceramic_HSE06_gap_on_its_mesh_eV": 2.8, "barrier_range_over_the_middle_atoms_eV": 0.27, "barrier_definition": "The bulk's HSE06 conduction edge, lined up on the electrostatic potential at the slab's middle atoms, less the slab's r²SCAN+rVV10 Fermi level. The range is the span of those atoms' line-ups. That span is between single sites of a thin, relaxed slab, and isn't the mean's error. In 101 test designs the innermost atoms alone moved the mean by at most about 0.25 eV.", "bulk_HSE06_and_r2SCAN_edges_seconds_on_16_CPUs": 55, "structure_relaxed_by_PET_MAD": {"cell_angstrom": [[8.246, 4.761, 0.0], [-0.0, 9.522, 0.0], [0.0, 0.0, 26.893]], "elements": ["In", "In", "In", "O", "O", "O", "O", "O", "O", "O", "O", "O", "In", "In", "In", "In", "In", "In", "O", "O", "O", "O", "O", "O", "O", "O", "O", "In", "In", "In", "In", "In", "In", "O", "O", "O", "O", "O", "O", "O", "O", "O", "In", "In", "In", "In", "In", "In", "O", "O", "O", "O", "O", "O", "O", "O", "O", "In", "In", "In", "Cu", "Cu", "Cu", "Cu", "Cu", "Cu", "Cu", "Cu", "Cu", "Cu", "Cu", "Cu", "Cu", "Cu", "Cu", "Cu", "Cu", "Cu", "Cu", "Cu", "Cu", "Cu", "Cu", "Cu", "Cu", "Cu", "Cu", "Cu", "Cu", "Cu", "Cu", "Cu", "Cu", "Cu", "Cu", "Cu", "Cu", "Cu", "Cu", "Cu", "Cu", "Cu", "Cu", "Cu", "Cu", "Cu", "Cu", "Cu", "Cu", "Cu", "Cu", "Cu"], "positions_angstrom": [[2.747, 1.589, 5.5], [5.496, 6.35, 5.5], [8.244, 11.11, 5.5], [6.266, 11.215, 5.641], [0.769, 1.693, 5.641], [3.518, 6.454, 5.641], [6.395, 4.583, 5.643], [0.897, 4.583, 5.643], [3.646, 9.344, 5.643], [3.828, 3.248, 5.644], [6.577, 8.009, 5.644], [1.08, 8.009, 5.644], [8.245, 4.762, 6.588], [2.748, 4.762, 6.588], [5.497, 9.523, 6.588], [5.497, 3.174, 7.047], [-0.0, 3.174, 7.047], [2.749, 7.935, 7.047], [4.664, 10.962, 8.082], [7.412, 6.201, 8.082], [1.915, 6.201, 8.082], [1.918, 3.316, 8.079], [4.667, 8.077, 8.079], [7.415, 12.838, 8.079], [4.413, 4.764, 8.082], [7.161, 9.524, 8.082], [1.664, 9.524, 8.082], [2.749, 1.587, 8.978], [5.497, 6.348, 8.978], [-0.0, 6.348, 8.978], [-0.004, -0.0, 9.6], [2.755, 4.76, 9.598], [5.493, 9.524, 9.601], [3.578, 9.671, 10.552], [6.356, 4.903, 10.597], [0.862, 4.904, 10.576], [3.553, 3.052, 10.61], [6.321, 7.811, 10.558], [0.834, 7.799, 10.565], [1.072, 1.571, 10.571], [3.826, 6.343, 10.561], [6.578, 11.078, 10.604], [5.498, 12.684, 11.569], [-0.0, 3.177, 11.54], [2.754, 7.943, 11.554], [2.733, 11.061, 12.018], [5.46, 6.377, 12.013], [0.055, 6.364, 12.015], [4.798, 4.657, 13.032], [7.634, 9.439, 13.07], [1.935, 9.385, 13.038], [4.54, 11.314, 13.051], [7.275, 6.637, 13.013], [1.914, 6.522, 13.024], [7.169, 12.544, 13.067], [1.612, 2.97, 13.088], [4.404, 7.928, 12.993], [-0.098, 9.574, 13.293], [2.763, 4.669, 13.296], [5.595, 9.566, 13.331], [11.898, 15.871, 15.286], [9.988, 14.056, 15.236], [7.846, 12.24, 15.283], [14.314, 15.139, 15.649], [12.422, 13.154, 15.296], [11.137, 18.386, 15.693], [9.342, 16.656, 15.17], [7.298, 14.8, 15.615], [13.644, 17.733, 15.271], [10.389, 11.427, 15.199], [8.465, 19.142, 15.226], [14.946, 21.991, 15.326], [13.001, 20.173, 15.38], [13.198, 16.29, 17.382], [11.394, 14.357, 17.27], [9.442, 12.6, 17.24], [7.619, 10.753, 17.371], [13.864, 13.576, 17.367], [12.694, 18.796, 17.411], [10.691, 16.829, 17.37], [8.894, 15.125, 17.326], [15.14, 17.985, 17.367], [11.895, 21.312, 17.292], [9.992, 19.579, 17.35], [8.215, 17.659, 17.27], [14.463, 20.66, 17.399], [14.73, 16.584, 19.337], [12.827, 14.753, 19.337], [10.924, 12.922, 19.337], [9.021, 11.091, 19.337], [7.118, 9.26, 19.337], [14.095, 19.147, 19.337], [12.192, 17.316, 19.337], [10.289, 15.485, 19.337], [8.386, 13.654, 19.337], [13.461, 21.711, 19.337], [11.558, 19.88, 19.337], [9.655, 18.049, 19.337], [7.752, 16.218, 19.337], [11.769, 15.851, 21.393], [9.866, 14.02, 21.393], [7.964, 12.189, 21.393], [14.307, 15.119, 21.393], [12.404, 13.288, 21.393], [11.135, 18.415, 21.393], [9.232, 16.584, 21.393], [7.329, 14.753, 21.393], [13.672, 17.682, 21.393], [10.501, 11.457, 21.393], [8.598, 19.147, 21.393], [14.941, 22.077, 21.393], [13.038, 20.246, 21.393]]}, "structure_relaxed_by_DFT": {"cell_angstrom": [[8.246, 4.761, 0.0], [-0.0, 9.522, 0.0], [0.0, 0.0, 26.893]], "elements": ["In", "In", "In", "O", "O", "O", "O", "O", "O", "O", "O", "O", "In", "In", "In", "In", "In", "In", "O", "O", "O", "O", "O", "O", "O", "O", "O", "In", "In", "In", "In", "In", "In", "O", "O", "O", "O", "O", "O", "O", "O", "O", "In", "In", "In", "In", "In", "In", "O", "O", "O", "O", "O", "O", "O", "O", "O", "In", "In", "In", "Cu", "Cu", "Cu", "Cu", "Cu", "Cu", "Cu", "Cu", "Cu", "Cu", "Cu", "Cu", "Cu", "Cu", "Cu", "Cu", "Cu", "Cu", "Cu", "Cu", "Cu", "Cu", "Cu", "Cu", "Cu", "Cu", "Cu", "Cu", "Cu", "Cu", "Cu", "Cu", "Cu", "Cu", "Cu", "Cu", "Cu", "Cu", "Cu", "Cu", "Cu", "Cu", "Cu", "Cu", "Cu", "Cu", "Cu", "Cu", "Cu", "Cu", "Cu", "Cu"], "positions_angstrom": [[2.747, 1.589, 5.5], [5.496, 6.35, 5.5], [8.244, 11.11, 5.5], [6.266, 11.215, 5.641], [0.769, 1.693, 5.641], [3.518, 6.454, 5.641], [6.395, 4.583, 5.643], [0.897, 4.583, 5.643], [3.646, 9.344, 5.643], [3.828, 3.248, 5.644], [6.577, 8.009, 5.644], [1.08, 8.009, 5.644], [8.245, 4.762, 6.588], [2.748, 4.762, 6.588], [5.497, 9.523, 6.588], [5.497, 3.174, 7.047], [-0.0, 3.174, 7.047], [2.749, 7.935, 7.047], [4.664, 10.962, 8.082], [7.412, 6.201, 8.082], [1.915, 6.201, 8.082], [1.918, 3.316, 8.079], [4.667, 8.077, 8.079], [7.415, 12.838, 8.079], [4.413, 4.764, 8.082], [7.161, 9.524, 8.082], [1.664, 9.524, 8.082], [2.749, 1.587, 8.978], [5.497, 6.348, 8.978], [0.0, 6.348, 8.978], [-0.003, -0.001, 9.616], [2.757, 4.756, 9.615], [5.492, 9.523, 9.619], [3.567, 9.666, 10.519], [6.345, 4.894, 10.56], [0.856, 4.902, 10.55], [3.563, 3.034, 10.568], [6.329, 7.803, 10.528], [0.839, 7.79, 10.536], [1.075, 1.577, 10.541], [3.828, 6.353, 10.524], [6.586, 11.086, 10.57], [5.497, 12.676, 11.564], [0.001, 3.176, 11.539], [2.751, 7.941, 11.549], [2.737, 11.058, 12.007], [5.456, 6.368, 11.997], [0.054, 6.365, 12.008], [4.771, 4.648, 12.974], [7.64, 9.44, 13.044], [1.929, 9.383, 13.001], [4.557, 11.29, 13.003], [7.273, 6.628, 12.967], [1.91, 6.524, 13.003], [7.176, 12.56, 13.028], [1.61, 2.962, 13.053], [4.406, 7.923, 12.945], [-0.093, 9.582, 13.321], [2.749, 4.667, 13.329], [5.598, 9.542, 13.365], [11.896, 15.876, 15.29], [10.007, 14.056, 15.24], [7.843, 12.236, 15.283], [14.317, 15.144, 15.647], [12.42, 13.152, 15.314], [11.137, 18.382, 15.697], [9.334, 16.633, 15.178], [7.283, 14.805, 15.612], [13.645, 17.732, 15.306], [10.39, 11.432, 15.203], [8.478, 19.143, 15.221], [14.927, 22.005, 15.34], [12.998, 20.171, 15.375], [13.204, 16.287, 17.374], [11.391, 14.36, 17.274], [9.44, 12.597, 17.234], [7.616, 10.754, 17.355], [13.865, 13.581, 17.362], [12.689, 18.791, 17.402], [10.696, 16.832, 17.359], [8.892, 15.129, 17.308], [15.138, 17.992, 17.359], [11.896, 21.311, 17.288], [9.987, 19.578, 17.337], [8.213, 17.661, 17.261], [14.455, 20.657, 17.385], [14.727, 16.58, 19.312], [12.824, 14.749, 19.312], [10.922, 12.918, 19.312], [9.019, 11.087, 19.312], [7.116, 9.256, 19.312], [14.093, 19.143, 19.312], [12.19, 17.312, 19.312], [10.287, 15.481, 19.312], [8.384, 13.65, 19.312], [13.459, 21.707, 19.312], [11.556, 19.876, 19.312], [9.653, 18.045, 19.312], [7.75, 16.214, 19.312], [11.767, 15.848, 21.368], [9.864, 14.016, 21.368], [7.961, 12.185, 21.368], [14.304, 15.115, 21.368], [12.402, 13.284, 21.368], [11.133, 18.411, 21.368], [9.23, 16.58, 21.368], [7.327, 14.749, 21.368], [13.67, 17.679, 21.368], [10.499, 11.453, 21.368], [8.596, 19.143, 21.368], [14.939, 22.073, 21.368], [13.036, 20.242, 21.368]]}, "notes_on_the_results": {"known_limit": "The work to part is the strained film's, while the metal's surface energy is the unstrained one. The contact angle, the cap on the work of adhesion and any interface energy therefore mix the two, and may be biased where the strain changes the film's area by over 5%, as it does in this cell. The size of that bias wasn't calculated. The size of a negative barrier is unsure. Such a value says only that this method finds no barrier, with r²SCAN+rVV10's Fermi level above even HSE06's bulk conduction edge. Electrons can then enter the ceramic and bend its bands over 1 to 3 nm, so the value depends on the depth at which it's read, which here is the middle of a thin slab. On TiO₂ and titanates, and less so on NaTaO₃ and WO₃, a negative value may come more from the line-up than from bending, as it depends on which atoms place the edge. Which atoms place the edge correctly wasn't established.", "warnings": ["The ceramic's highest atom, from which the height is taken, is one In that stands 0.28 Å higher than the top of the bare face. It needn't have risen alone."]}, "run_times": ["search of a film's placings with PET-MAD (112 atoms): 58 s on 16 vCPUs (AMD EPYC).", "r²SCAN+rVV10 relaxation of a slab, 5 runs (52 to 112 atoms): 49 to 272 s each on 16 vCPUs (AMD EPYC, Intel Xeon).", "r²SCAN+rVV10 levels of a slab (112 atoms): 197 s on 16 vCPUs (AMD EPYC)."]}